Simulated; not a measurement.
{"material": "amorphous Hf₀.₆Al₀.₄O₁.₃₁N₀.₃₃ on 4H-SiC", "family": "amorphous insulators on GaN and silicon carbide", "design": {"channel": "4H-SiC", "host": "Hf", "guest": "Al", "share": 0.4, "nitrogen": 0.2}, "what": "one periodic stack of amorphous Hf₀.₆Al₀.₄O₁.₃₁N₀.₃₃ and 4H-SiC(0001), with two interfaces", "formula": "Al16Hf24C120H24N16O60Si120", "method": "Quenched from the melt with the learned potential PET-MAD, and partly relaxed in r²SCAN with the channel's inner planes held. The barriers use this stack's line-up, HSE06 edges for the channel, and dielectric-dependent PBE0 edges for the vibrating glass. The channel is two mirrored halves, whose backs are capped with hydrogen and face each other across a gap.", "check_against_measurements": {"summary": "Barriers for holes were compared with 18 photoemission values from three groups, mostly of simple oxides on GaN. A change of insulator within one group's values was 0.63 eV off, against 1.03 eV for predicting no change, but among the metal oxides alone it was hardly better than predicting no change. Barriers for electrons failed the same check (1.6 eV off, no better than no change), and oxynitrides, the interface's own dipole and the other properties are unchecked.", "properties": {"barrier for holes": {"bar": "missed, with an error in a change of 0.63 eV, where 0.5 was allowed and predicting no change gives 1.03", "least_change_taken_as_resolved": "0.65 eV"}}, "failed": {"barrier for electrons": "an error in a change of 1.63 eV, against a bar of 0.50 and 1.60 for predicting no change"}}, "known_limit": "Against 12 measured cases on GaN and SiC, ten of this method's conduction edges were within about 0.8 eV, as often high as low. MgO's was about 3 eV too low, and that of an oxide of Al and Ti 1.5 eV too high. So a change in the barrier for electrons between insulators was no better than predicting none.", "caveats": ["By our own rule, a cell is partly crystallised if its cations' strongest Bragg peak is over half a perfect crystal's. Glassy ones have 0.15 to 0.4 of it, and some lie between.", "The hybrid's gaps of these glasses can miss those of real films by about 2 eV either way. Silica's is 9.9 eV against a measured 8.9 (Afanas'ev and Stesmans, 2000), and MgO's barriers on GaN are 2.3 eV for holes and 0.1 for electrons, against a measured 1.2 and 2.8 (Supardan and colleagues, 2019)."], "against_photoemission": "This very pair wasn't compared. In the check's Al₂Hf₂O₇ on 4H-SiC, the insulator's conduction edge over the channel's valence edge is 0.24 eV below one group's measured value, and the barrier for holes is 1.01 eV above one group's measured value. Nitrogen moves the valence edge, and this design may miss by another amount.", "quench_ps": 13.8, "partly_crystallised": false, "strongest_bragg_peak_of_the_cations": 0.299, "barriers_ev": {"electrons": 0.405, "holes": 1.517}, "r2scan_gap_at_one_k_point_ev": 2.698, "largest_force_left_ev_angstrom": 0.079, "structure_from_learned_potential": {"lattice_angstrom": [[9.228, 5.328, 0.0], [-9.228, 5.328, 0.0], [0.0, 0.0, 43.431]], "sites_fractional": [["Si", 0.0067, 0.5073, 0.6327], ["Si", 0.1703, 0.84, 0.632], ["Si", 0.0031, 0.0029, 0.6316], ["Si", 0.167, 0.3312, 0.6302], ["Si", 0.3352, 0.665, 0.6325], ["Si", 0.3382, 0.1693, 0.6304], ["Si", 0.4982, 0.4975, 0.6317], ["Si", 0.6675, 0.8345, 0.631], ["Si", 0.5054, 0.0022, 0.6315], ["Si", 0.6681, 0.3328, 0.6308], ["Si", 0.8315, 0.6673, 0.6311], ["Si", 0.8373, 0.1696, 0.6313], ["C", 0.171, 0.6717, 0.6173], ["C", 0.3377, 0.0029, 0.6168], ["C", 0.1697, 0.1665, 0.6162], ["C", 0.3334, 0.4989, 0.6166], ["C", 0.5004, 0.833, 0.6173], ["C", 0.5034, 0.3348, 0.6165], ["C", 0.6652, 0.666, 0.6167], ["C", 0.8357, 0.0021, 0.6172], ["C", 0.671, 0.1692, 0.6166], ["C", 0.8353, 0.5012, 0.6176], ["C", 1.0, 0.8342, 0.6176], ["C", 0.0024, 0.3369, 0.6173], ["Si", 0.1676, 0.6676, 0.5736], ["Si", 0.334, 0.0002, 0.5732], ["Si", 0.1672, 0.1665, 0.5729], ["Si", 0.3334, 0.5001, 0.5731], ["Si", 0.4995, 0.8329, 0.5734], ["Si", 0.5006, 0.3337, 0.5729], ["Si", 0.6661, 0.6663, 0.5732], ["Si", 0.8337, 0.0004, 0.5733], ["Si", 0.6675, 0.1672, 0.573], ["Si", 0.8338, 0.5002, 0.5734], ["Si", 0.9998, 0.8333, 0.5735], ["Si", 0.0003, 0.3343, 0.5734], ["C", 0.1667, 0.5, 0.5586], ["C", 0.3333, 0.8333, 0.5586], ["C", 0.1667, 1.0, 0.5586], ["C", 0.3333, 0.3333, 0.5586], ["C", 0.5, 0.6667, 0.5586], ["C", 0.5, 0.1667, 0.5586], ["C", 0.6667, 0.5, 0.5586], ["C", 0.8333, 0.8333, 0.5586], ["C", 0.6667, 1.0, 0.5586], ["C", 0.8333, 0.3333, 0.5586], ["C", 0.0, 0.6667, 0.5586], ["C", 0.0, 0.1667, 0.5586], ["Si", 0.1667, 0.5, 0.515], ["Si", 0.3333, 0.8333, 0.515], ["Si", 0.1667, 1.0, 0.515], ["Si", 0.3333, 0.3333, 0.515], ["Si", 0.5, 0.6667, 0.515], ["Si", 0.5, 0.1667, 0.515], ["Si", 0.6667, 0.5, 0.515], ["Si", 0.8333, 0.8333, 0.515], ["Si", 0.6667, 1.0, 0.515], ["Si", 0.8333, 0.3333, 0.515], ["Si", 0.0, 0.6667, 0.515], ["Si", 0.0, 0.1667, 0.515], ["C", 0.1667, 0.6667, 0.5005], ["C", 0.3333, 0.0, 0.5005], ["C", 0.1667, 0.1667, 0.5005], ["C", 0.3333, 0.5, 0.5005], ["C", 0.5, 0.8333, 0.5005], ["C", 0.5, 0.3333, 0.5005], ["C", 0.6667, 0.6667, 0.5005], ["C", 0.8333, 0.0, 0.5005], ["C", 0.6667, 0.1667, 0.5005], ["C", 0.8333, 0.5, 0.5005], ["C", 0.0, 0.8333, 0.5005], ["C", 0.0, 0.3333, 0.5005], ["Si", 0.1667, 0.6667, 0.457], ["Si", 0.3333, 0.0, 0.457], ["Si", 0.1667, 0.1667, 0.457], ["Si", 0.3333, 0.5, 0.457], ["Si", 0.5, 0.8333, 0.457], ["Si", 0.5, 0.3333, 0.457], ["Si", 0.6667, 0.6667, 0.457], ["Si", 0.8333, 0.0, 0.457], ["Si", 0.6667, 0.1667, 0.457], ["Si", 0.8333, 0.5, 0.457], ["Si", 0.0, 0.8333, 0.457], ["Si", 0.0, 0.3333, 0.457], ["C", 1.0, 0.5, 0.4427], ["C", 0.1667, 0.8333, 0.4427], ["C", 0.0, 0.0, 0.4427], ["C", 0.1667, 0.3333, 0.4427], ["C", 0.3333, 0.6667, 0.4427], ["C", 0.3333, 0.1667, 0.4427], ["C", 0.5, 0.5, 0.4427], ["C", 0.6667, 0.8333, 0.4427], ["C", 0.5, 1.0, 0.4427], ["C", 0.6667, 0.3333, 0.4427], ["C", 0.8333, 0.6667, 0.4427], ["C", 0.8333, 0.1667, 0.4427], ["Si", 1.0, 0.5, 0.3991], ["Si", 0.1667, 0.8333, 0.3991], ["Si", 0.0, 0.0, 0.3991], ["Si", 0.1667, 0.3333, 0.3991], ["Si", 0.3333, 0.6667, 0.3991], ["Si", 0.3333, 0.1667, 0.3991], ["Si", 0.5, 0.5, 0.3991], ["Si", 0.6667, 0.8333, 0.3991], ["Si", 0.5, 1.0, 0.3991], ["Si", 0.6667, 0.3333, 0.3991], ["Si", 0.8333, 0.6667, 0.3991], ["Si", 0.8333, 0.1667, 0.3991], ["C", 0.1667, 0.6667, 0.3846], ["C", 0.3333, 0.0, 0.3846], ["C", 0.1667, 0.1667, 0.3846], ["C", 0.3333, 0.5, 0.3846], ["C", 0.5, 0.8333, 0.3846], ["C", 0.5, 0.3333, 0.3846], ["C", 0.6667, 0.6667, 0.3846], ["C", 0.8333, 0.0, 0.3846], ["C", 0.6667, 0.1667, 0.3846], ["C", 0.8333, 0.5, 0.3846], ["C", 0.0, 0.8333, 0.3846], ["C", 0.0, 0.3333, 0.3846], ["H", 0.1667, 0.6667, 0.3599], ["H", 0.3333, 0.0, 0.3599], ["H", 0.1667, 0.1667, 0.3599], ["H", 0.3333, 0.5, 0.3599], ["H", 0.5, 0.8333, 0.3599], ["H", 0.5, 0.3333, 0.3599], ["H", 0.6667, 0.6667, 0.3599], ["H", 0.8333, 0.0, 0.3599], ["H", 0.6667, 0.1667, 0.3599], ["H", 0.8333, 0.5, 0.3599], ["H", 0.0, 0.8333, 0.3599], ["H", 0.0, 0.3333, 0.3599], ["Si", 0.9989, 0.502, 0.9995], ["Si", 0.1651, 0.84, 0.9993], ["Si", 0.9987, 0.0063, 0.0018], ["Si", 0.1626, 0.3358, 0.9998], ["Si", 0.3322, 0.6694, 0.0006], ["Si", 0.3366, 0.1713, 0.9999], ["Si", 0.4967, 0.5028, 0.9994], ["Si", 0.6668, 0.8368, 0.9998], ["Si", 0.4989, 0.9989, 0.0005], ["Si", 0.6686, 0.3429, 0.9979], ["Si", 0.8353, 0.6713, 0.0], ["Si", 0.8307, 0.17, 0.0005], ["C", 0.1653, 0.6705, 0.0135], ["C", 0.3341, 0.0033, 0.0144], ["C", 0.1688, 0.1714, 0.0139], ["C", 0.3303, 0.5018, 0.0142], ["C", 0.4996, 0.8341, 0.0149], ["C", 0.5013, 0.338, 0.0139], ["C", 0.6665, 0.6688, 0.0134], ["C", 0.8312, 0.0031, 0.0151], ["C", 0.6636, 0.1713, 0.0131], ["C", 0.8345, 0.5042, 0.014], ["C", 0.9987, 0.838, 0.0148], ["C", 0.9981, 0.3363, 0.0149], ["Si", 0.1663, 0.6672, 0.0576], ["Si", 0.3336, 0.0006, 0.0579], ["Si", 0.1674, 0.1677, 0.0579], ["Si", 0.3327, 0.5001, 0.0579], ["Si", 0.4999, 0.8334, 0.0582], ["Si", 0.5005, 0.3341, 0.0576], ["Si", 0.6667, 0.6669, 0.0575], ["Si", 0.8327, 0.0002, 0.0583], ["Si", 0.6658, 0.1679, 0.0574], ["Si", 0.8334, 0.5004, 0.0577], ["Si", 0.9997, 0.8339, 0.0581], ["Si", 0.9999, 0.3341, 0.0581], ["C", 0.1667, 0.5, 0.0723], ["C", 0.3333, 0.8333, 0.0723], ["C", 0.1667, 1.0, 0.0723], ["C", 0.3333, 0.3333, 0.0723], ["C", 0.5, 0.6667, 0.0723], ["C", 0.5, 0.1667, 0.0723], ["C", 0.6667, 0.5, 0.0723], ["C", 0.8333, 0.8333, 0.0723], ["C", 0.6667, 1.0, 0.0723], ["C", 0.8333, 0.3333, 0.0723], ["C", 0.0, 0.6667, 0.0723], ["C", 0.0, 0.1667, 0.0723], ["Si", 0.1667, 0.5, 0.1159], ["Si", 0.3333, 0.8333, 0.1159], ["Si", 0.1667, 1.0, 0.1159], ["Si", 0.3333, 0.3333, 0.1159], ["Si", 0.5, 0.6667, 0.1159], ["Si", 0.5, 0.1667, 0.1159], ["Si", 0.6667, 0.5, 0.1159], ["Si", 0.8333, 0.8333, 0.1159], ["Si", 0.6667, 1.0, 0.1159], ["Si", 0.8333, 0.3333, 0.1159], ["Si", 0.0, 0.6667, 0.1159], ["Si", 0.0, 0.1667, 0.1159], ["C", 0.1667, 0.6667, 0.1305], ["C", 0.3333, 0.0, 0.1305], ["C", 0.1667, 0.1667, 0.1305], ["C", 0.3333, 0.5, 0.1305], ["C", 0.5, 0.8333, 0.1305], ["C", 0.5, 0.3333, 0.1305], ["C", 0.6667, 0.6667, 0.1305], ["C", 0.8333, 0.0, 0.1305], ["C", 0.6667, 0.1667, 0.1305], ["C", 0.8333, 0.5, 0.1305], ["C", 0.0, 0.8333, 0.1305], ["C", 0.0, 0.3333, 0.1305], ["Si", 0.1667, 0.6667, 0.1739], ["Si", 0.3333, 0.0, 0.1739], ["Si", 0.1667, 0.1667, 0.1739], ["Si", 0.3333, 0.5, 0.1739], ["Si", 0.5, 0.8333, 0.1739], ["Si", 0.5, 0.3333, 0.1739], ["Si", 0.6667, 0.6667, 0.1739], ["Si", 0.8333, 0.0, 0.1739], ["Si", 0.6667, 0.1667, 0.1739], ["Si", 0.8333, 0.5, 0.1739], ["Si", 0.0, 0.8333, 0.1739], ["Si", 0.0, 0.3333, 0.1739], ["C", 1.0, 0.5, 0.1883], ["C", 0.1667, 0.8333, 0.1883], ["C", 0.0, 0.0, 0.1883], ["C", 0.1667, 0.3333, 0.1883], ["C", 0.3333, 0.6667, 0.1883], ["C", 0.3333, 0.1667, 0.1883], ["C", 0.5, 0.5, 0.1883], ["C", 0.6667, 0.8333, 0.1883], ["C", 0.5, 1.0, 0.1883], ["C", 0.6667, 0.3333, 0.1883], ["C", 0.8333, 0.6667, 0.1883], ["C", 0.8333, 0.1667, 0.1883], ["Si", 1.0, 0.5, 0.2319], ["Si", 0.1667, 0.8333, 0.2319], ["Si", 0.0, 0.0, 0.2319], ["Si", 0.1667, 0.3333, 0.2319], ["Si", 0.3333, 0.6667, 0.2319], ["Si", 0.3333, 0.1667, 0.2319], ["Si", 0.5, 0.5, 0.2319], ["Si", 0.6667, 0.8333, 0.2319], ["Si", 0.5, 1.0, 0.2319], ["Si", 0.6667, 0.3333, 0.2319], ["Si", 0.8333, 0.6667, 0.2319], ["Si", 0.8333, 0.1667, 0.2319], ["C", 0.1667, 0.6667, 0.2464], ["C", 0.3333, 0.0, 0.2464], ["C", 0.1667, 0.1667, 0.2464], ["C", 0.3333, 0.5, 0.2464], ["C", 0.5, 0.8333, 0.2464], ["C", 0.5, 0.3333, 0.2464], ["C", 0.6667, 0.6667, 0.2464], ["C", 0.8333, 0.0, 0.2464], ["C", 0.6667, 0.1667, 0.2464], ["C", 0.8333, 0.5, 0.2464], ["C", 0.0, 0.8333, 0.2464], ["C", 0.0, 0.3333, 0.2464], ["H", 0.1667, 0.6667, 0.2711], ["H", 0.3333, 0.0, 0.2711], ["H", 0.1667, 0.1667, 0.2711], ["H", 0.3333, 0.5, 0.2711], ["H", 0.5, 0.8333, 0.2711], ["H", 0.5, 0.3333, 0.2711], ["H", 0.6667, 0.6667, 0.2711], ["H", 0.8333, 0.0, 0.2711], ["H", 0.6667, 0.1667, 0.2711], ["H", 0.8333, 0.5, 0.2711], ["H", 0.0, 0.8333, 0.2711], ["H", 0.0, 0.3333, 0.2711], ["O", 0.8987, 0.7103, 0.9006], ["Hf", 0.7828, 0.9644, 0.8694], ["Hf", 0.2273, 0.7648, 0.8791], ["O", 0.4811, 0.6206, 0.7277], ["Hf", 0.5024, 0.8073, 0.9325], ["O", 0.5348, 0.5623, 0.8585], ["O", 0.4833, 0.4954, 0.9621], ["Al", 0.4593, 0.8891, 0.8218], ["O", 0.6696, 0.8278, 0.6686], ["O", 0.0147, 0.02, 0.6692], ["O", 0.6202, 0.958, 0.8447], ["O", 0.1715, 0.6129, 0.7376], ["Al", 0.9506, 0.829, 0.749], ["N", 0.1632, 0.8606, 0.9605], ["Hf", 0.0304, 0.9068, 0.8678], ["N", 0.7898, 0.3497, 0.7303], ["O", 0.236, 0.3908, 0.846], ["Hf", 0.9502, 0.6503, 0.8134], ["O", 0.9854, 0.3012, 0.7812], ["N", 0.0138, 0.5275, 0.6723], ["O", 0.356, 0.333, 0.8966], ["O", 0.993, 0.016, 0.9635], ["Hf", 0.7028, 0.94, 0.7526], ["Hf", 0.5977, 0.112, 0.8845], ["O", 0.5929, 0.7581, 0.7882], ["N", 0.3523, 0.7155, 0.8446], ["Hf", 0.9979, 0.1537, 0.701], ["Al", 0.1294, 0.4433, 0.7563], ["O", 0.6641, 0.3279, 0.6705], ["O", 0.4506, 0.2941, 0.8315], ["O", 0.5168, 0.4459, 0.7728], ["Al", 0.8456, 0.4027, 0.8605], ["O", 0.6973, 0.2403, 0.8472], ["O", 0.373, 0.8709, 0.784], ["O", 0.802, 0.3559, 0.8992], ["N", 0.8327, 0.1163, 0.7297], ["Hf", 0.8419, 0.501, 0.697], ["O", 0.8583, 0.9834, 0.7891], ["O", 0.4239, 0.0318, 0.8332], ["N", 0.9484, 0.9887, 0.902], ["O", 0.8117, 0.6569, 0.6695], ["Al", 0.4946, 0.3202, 0.6957], ["O", 0.3457, 0.6222, 0.9047], ["O", 0.5474, 0.9527, 0.7295], ["O", 0.7751, 0.8141, 0.7326], ["N", 0.8164, 0.8061, 0.8471], ["O", 0.1272, 0.3458, 0.7238], ["Al", 0.7266, 0.6254, 0.8733], ["Al", 0.463, 0.6708, 0.8716], ["O", 0.6386, 0.1125, 0.7787], ["Al", 0.8104, 0.2744, 0.7666], ["N", 0.0599, 0.3208, 0.9043], ["Al", 0.3894, 0.374, 0.8576], ["Hf", 0.2098, 0.5382, 0.8195], ["O", 0.1595, 0.3172, 0.6683], ["O", 0.9966, 0.4988, 0.9609], ["O", 0.5007, 0.1866, 0.9113], ["Hf", 0.9464, 0.1462, 0.9309], ["Hf", 0.1623, 0.4964, 0.931], ["O", 0.6157, 0.7901, 0.8947], ["Al", 0.4529, 0.0249, 0.752], ["Al", 0.1996, 0.7594, 0.7643], ["N", 0.3279, 0.6468, 0.6724], ["Hf", 0.2366, 0.0218, 0.7021], ["N", 0.1192, 0.8012, 0.8423], ["Al", 0.3413, 0.2788, 0.7647], ["Al", 0.4729, 0.5906, 0.7687], ["O", 0.8438, 0.1717, 0.6701], ["Hf", 0.7282, 0.5067, 0.7593], ["Hf", 0.192, 0.6966, 0.6936], ["O", 0.3546, 0.1774, 0.9614], ["O", 0.6593, 0.8391, 0.9622], ["Hf", 0.6708, 0.1388, 0.7016], ["N", 0.1801, 0.8603, 0.6715], ["O", 0.1765, 0.1724, 0.7872], ["O", 0.3421, 0.2907, 0.723], ["O", 0.1027, 0.8546, 0.7788], ["N", 0.4225, 0.9094, 0.9022], ["N", 0.4874, 0.4829, 0.6717], ["Hf", 0.6573, 0.6774, 0.6965], ["O", 0.9496, 0.1487, 0.8411], ["O", 0.642, 0.4831, 0.7154], ["Hf", 0.3428, 0.0028, 0.9349], ["O", 0.487, 0.9742, 0.9622], ["O", 0.1579, 0.0766, 0.8435], ["O", 0.6803, 0.3741, 0.96], ["O", 0.5302, 0.0178, 0.6683], ["O", 0.8521, 0.6801, 0.9615], ["O", 0.83, 0.1695, 0.9635], ["Hf", 0.8478, 0.5161, 0.928], ["Hf", 0.9957, 0.8608, 0.9358], ["N", 0.2871, 0.4957, 0.7811], ["O", 0.1445, 0.3336, 0.9619], ["O", 0.4007, 0.1436, 0.7763], ["O", 0.8146, 0.5446, 0.8503], ["O", 0.0817, 0.6108, 0.9071], ["N", 0.8284, 0.6995, 0.7842], ["O", 0.4832, 0.1527, 0.7175], ["O", 0.3335, 0.667, 0.962], ["O", 0.2708, 0.8905, 0.7317], ["O", 0.6614, 0.5057, 0.9071], ["Al", 0.0626, 0.3047, 0.8637], ["O", 0.0176, 0.4381, 0.8473], ["Hf", 0.3176, 0.4733, 0.6971], ["Hf", 0.5802, 0.2413, 0.811], ["Hf", 0.2386, 0.0148, 0.8109], ["O", 0.1753, 0.922, 0.9022], ["O", 0.7486, 0.0807, 0.904], ["O", 0.0644, 0.0007, 0.7271], ["Hf", 0.4863, 0.3612, 0.93], ["Al", 0.0066, 0.1559, 0.8003], ["N", 0.7758, 0.4049, 0.7926], ["Al", 0.7645, 0.8028, 0.806], ["O", 0.0986, 0.6107, 0.7926], ["O", 0.924, 0.6629, 0.7303], ["O", 0.3516, 0.1799, 0.6688]]}, "structure_after_r2scan": {"lattice_angstrom": [[9.228, 5.328, 0.0], [-9.228, 5.328, 0.0], [0.0, 0.0, 43.431]], "sites_fractional": [["Si", 0.0057, 0.505, 0.6326], ["Si", 0.1706, 0.8382, 0.632], ["Si", 0.003, 0.0007, 0.6315], ["Si", 0.1658, 0.3287, 0.6298], ["Si", 0.3344, 0.6629, 0.6323], ["Si", 0.3373, 0.1663, 0.6301], ["Si", 0.4965, 0.4943, 0.6316], ["Si", 0.6668, 0.8317, 0.631], ["Si", 0.5052, 0.9997, 0.6312], ["Si", 0.6668, 0.3299, 0.6306], ["Si", 0.8306, 0.6645, 0.6311], ["Si", 0.8366, 0.1671, 0.6312], ["C", 0.1704, 0.6697, 0.6172], ["C", 0.3376, 0.0009, 0.6165], ["C", 0.1693, 0.1646, 0.616], ["C", 0.3326, 0.4968, 0.6165], ["C", 0.5003, 0.8308, 0.6171], ["C", 0.5025, 0.3324, 0.6164], ["C", 0.6646, 0.6637, 0.6167], ["C", 0.835, 0.9997, 0.6172], ["C", 0.6706, 0.1671, 0.6164], ["C", 0.8343, 0.4988, 0.6176], ["C", 0.9994, 0.8319, 0.6177], ["C", 0.0015, 0.3348, 0.6171], ["Si", 0.1676, 0.6674, 0.5736], ["Si", 0.334, 0.9998, 0.5732], ["Si", 0.1671, 0.1661, 0.5728], ["Si", 0.3333, 0.4997, 0.5731], ["Si", 0.4994, 0.8324, 0.5734], ["Si", 0.5005, 0.3333, 0.5729], ["Si", 0.6658, 0.6658, 0.5732], ["Si", 0.8335, 0.9999, 0.5734], ["Si", 0.6675, 0.1668, 0.573], ["Si", 0.8335, 0.4996, 0.5735], ["Si", 0.9997, 0.8329, 0.5736], ["Si", 0.0, 0.3339, 0.5733], ["C", 0.1667, 0.5, 0.5586], ["C", 0.3333, 0.8333, 0.5586], ["C", 0.1667, 1.0, 0.5586], ["C", 0.3333, 0.3333, 0.5586], ["C", 0.5, 0.6667, 0.5586], ["C", 0.5, 0.1667, 0.5586], ["C", 0.6667, 0.5, 0.5586], ["C", 0.8333, 0.8333, 0.5586], ["C", 0.6667, 1.0, 0.5586], ["C", 0.8333, 0.3333, 0.5586], ["C", 0.0, 0.6667, 0.5586], ["C", 0.0, 0.1667, 0.5586], ["Si", 0.1667, 0.5, 0.515], ["Si", 0.3333, 0.8333, 0.515], ["Si", 0.1667, 1.0, 0.515], ["Si", 0.3333, 0.3333, 0.515], ["Si", 0.5, 0.6667, 0.515], ["Si", 0.5, 0.1667, 0.515], ["Si", 0.6667, 0.5, 0.515], ["Si", 0.8333, 0.8333, 0.515], ["Si", 0.6667, 1.0, 0.515], ["Si", 0.8333, 0.3333, 0.515], ["Si", 0.0, 0.6667, 0.515], ["Si", 0.0, 0.1667, 0.515], ["C", 0.1667, 0.6667, 0.5005], ["C", 0.3333, 0.0, 0.5005], ["C", 0.1667, 0.1667, 0.5005], ["C", 0.3333, 0.5, 0.5005], ["C", 0.5, 0.8333, 0.5005], ["C", 0.5, 0.3333, 0.5005], ["C", 0.6667, 0.6667, 0.5005], ["C", 0.8333, 0.0, 0.5005], ["C", 0.6667, 0.1667, 0.5005], ["C", 0.8333, 0.5, 0.5005], ["C", 0.0, 0.8333, 0.5005], ["C", 0.0, 0.3333, 0.5005], ["Si", 0.1667, 0.6667, 0.457], ["Si", 0.3333, 0.0, 0.457], ["Si", 0.1667, 0.1667, 0.457], ["Si", 0.3333, 0.5, 0.457], ["Si", 0.5, 0.8333, 0.457], ["Si", 0.5, 0.3333, 0.457], ["Si", 0.6667, 0.6667, 0.457], ["Si", 0.8333, 0.0, 0.457], ["Si", 0.6667, 0.1667, 0.457], ["Si", 0.8333, 0.5, 0.457], ["Si", 0.0, 0.8333, 0.457], ["Si", 0.0, 0.3333, 0.457], ["C", 1.0, 0.5, 0.4427], ["C", 0.1667, 0.8333, 0.4427], ["C", 0.0, 0.0, 0.4427], ["C", 0.1667, 0.3333, 0.4427], ["C", 0.3333, 0.6667, 0.4427], ["C", 0.3333, 0.1667, 0.4427], ["C", 0.5, 0.5, 0.4427], ["C", 0.6667, 0.8333, 0.4427], ["C", 0.5, 1.0, 0.4427], ["C", 0.6667, 0.3333, 0.4427], ["C", 0.8333, 0.6667, 0.4427], ["C", 0.8333, 0.1667, 0.4427], ["Si", 1.0, 0.5, 0.3991], ["Si", 0.1667, 0.8333, 0.3991], ["Si", 0.0, 0.0, 0.3991], ["Si", 0.1667, 0.3333, 0.3991], ["Si", 0.3333, 0.6667, 0.3991], ["Si", 0.3333, 0.1667, 0.3991], ["Si", 0.5, 0.5, 0.3991], ["Si", 0.6667, 0.8333, 0.3991], ["Si", 0.5, 1.0, 0.3991], ["Si", 0.6667, 0.3333, 0.3991], ["Si", 0.8333, 0.6667, 0.3991], ["Si", 0.8333, 0.1667, 0.3991], ["C", 0.1667, 0.6667, 0.3846], ["C", 0.3333, 0.0, 0.3846], ["C", 0.1667, 0.1667, 0.3846], ["C", 0.3333, 0.5, 0.3846], ["C", 0.5, 0.8333, 0.3846], ["C", 0.5, 0.3333, 0.3846], ["C", 0.6667, 0.6667, 0.3846], ["C", 0.8333, 0.0, 0.3846], ["C", 0.6667, 0.1667, 0.3846], ["C", 0.8333, 0.5, 0.3846], ["C", 0.0, 0.8333, 0.3846], ["C", 0.0, 0.3333, 0.3846], ["H", 0.1667, 0.6667, 0.3599], ["H", 0.3333, 0.0, 0.3599], ["H", 0.1667, 0.1667, 0.3599], ["H", 0.3333, 0.5, 0.3599], ["H", 0.5, 0.8333, 0.3599], ["H", 0.5, 0.3333, 0.3599], ["H", 0.6667, 0.6667, 0.3599], ["H", 0.8333, 0.0, 0.3599], ["H", 0.6667, 0.1667, 0.3599], ["H", 0.8333, 0.5, 0.3599], ["H", 0.0, 0.8333, 0.3599], ["H", 0.0, 0.3333, 0.3599], ["Si", 0.9977, 0.4985, 0.9996], ["Si", 0.1636, 0.8368, 0.9992], ["Si", 0.9974, 0.0029, 0.0017], ["Si", 0.1616, 0.3325, 0.9999], ["Si", 0.3311, 0.6661, 0.0004], ["Si", 0.3354, 0.168, 0.9999], ["Si", 0.4955, 0.4997, 0.9991], ["Si", 0.6658, 0.834, 0.9997], ["Si", 0.4978, 0.9955, 0.0003], ["Si", 0.6671, 0.3391, 0.9981], ["Si", 0.8335, 0.6675, 0.0001], ["Si", 0.8299, 0.1671, 0.0003], ["C", 0.1644, 0.6677, 0.0134], ["C", 0.3334, 0.0006, 0.0143], ["C", 0.1676, 0.1682, 0.0138], ["C", 0.3297, 0.4992, 0.0142], ["C", 0.4987, 0.8314, 0.0148], ["C", 0.5001, 0.3354, 0.0139], ["C", 0.6653, 0.6662, 0.0133], ["C", 0.8304, 0.0006, 0.015], ["C", 0.6628, 0.1681, 0.013], ["C", 0.8334, 0.5011, 0.014], ["C", 0.9972, 0.8351, 0.0148], ["C", 0.9972, 0.3334, 0.0149], ["Si", 0.1661, 0.6668, 0.0575], ["Si", 0.3335, 0.0001, 0.0578], ["Si", 0.1672, 0.1672, 0.0578], ["Si", 0.3325, 0.4996, 0.0578], ["Si", 0.4997, 0.8328, 0.0581], ["Si", 0.5003, 0.3336, 0.0575], ["Si", 0.6664, 0.6665, 0.0574], ["Si", 0.8325, 0.9997, 0.0581], ["Si", 0.6656, 0.1672, 0.0573], ["Si", 0.8332, 0.4999, 0.0577], ["Si", 0.9993, 0.8334, 0.0581], ["Si", 0.9996, 0.3335, 0.058], ["C", 0.1667, 0.5, 0.0723], ["C", 0.3333, 0.8333, 0.0723], ["C", 0.1667, 1.0, 0.0723], ["C", 0.3333, 0.3333, 0.0723], ["C", 0.5, 0.6667, 0.0723], ["C", 0.5, 0.1667, 0.0723], ["C", 0.6667, 0.5, 0.0723], ["C", 0.8333, 0.8333, 0.0723], ["C", 0.6667, 1.0, 0.0723], ["C", 0.8333, 0.3333, 0.0723], ["C", 0.0, 0.6667, 0.0723], ["C", 0.0, 0.1667, 0.0723], ["Si", 0.1667, 0.5, 0.1159], ["Si", 0.3333, 0.8333, 0.1159], ["Si", 0.1667, 1.0, 0.1159], ["Si", 0.3333, 0.3333, 0.1159], ["Si", 0.5, 0.6667, 0.1159], ["Si", 0.5, 0.1667, 0.1159], ["Si", 0.6667, 0.5, 0.1159], ["Si", 0.8333, 0.8333, 0.1159], ["Si", 0.6667, 1.0, 0.1159], ["Si", 0.8333, 0.3333, 0.1159], ["Si", 0.0, 0.6667, 0.1159], ["Si", 0.0, 0.1667, 0.1159], ["C", 0.1667, 0.6667, 0.1305], ["C", 0.3333, 0.0, 0.1305], ["C", 0.1667, 0.1667, 0.1305], ["C", 0.3333, 0.5, 0.1305], ["C", 0.5, 0.8333, 0.1305], ["C", 0.5, 0.3333, 0.1305], ["C", 0.6667, 0.6667, 0.1305], ["C", 0.8333, 0.0, 0.1305], ["C", 0.6667, 0.1667, 0.1305], ["C", 0.8333, 0.5, 0.1305], ["C", 0.0, 0.8333, 0.1305], ["C", 0.0, 0.3333, 0.1305], ["Si", 0.1667, 0.6667, 0.1739], ["Si", 0.3333, 0.0, 0.1739], ["Si", 0.1667, 0.1667, 0.1739], ["Si", 0.3333, 0.5, 0.1739], ["Si", 0.5, 0.8333, 0.1739], ["Si", 0.5, 0.3333, 0.1739], ["Si", 0.6667, 0.6667, 0.1739], ["Si", 0.8333, 0.0, 0.1739], ["Si", 0.6667, 0.1667, 0.1739], ["Si", 0.8333, 0.5, 0.1739], ["Si", 0.0, 0.8333, 0.1739], ["Si", 0.0, 0.3333, 0.1739], ["C", 1.0, 0.5, 0.1883], ["C", 0.1667, 0.8333, 0.1883], ["C", 0.0, 0.0, 0.1883], ["C", 0.1667, 0.3333, 0.1883], ["C", 0.3333, 0.6667, 0.1883], ["C", 0.3333, 0.1667, 0.1883], ["C", 0.5, 0.5, 0.1883], ["C", 0.6667, 0.8333, 0.1883], ["C", 0.5, 1.0, 0.1883], ["C", 0.6667, 0.3333, 0.1883], ["C", 0.8333, 0.6667, 0.1883], ["C", 0.8333, 0.1667, 0.1883], ["Si", 1.0, 0.5, 0.2319], ["Si", 0.1667, 0.8333, 0.2319], ["Si", 0.0, 0.0, 0.2319], ["Si", 0.1667, 0.3333, 0.2319], ["Si", 0.3333, 0.6667, 0.2319], ["Si", 0.3333, 0.1667, 0.2319], ["Si", 0.5, 0.5, 0.2319], ["Si", 0.6667, 0.8333, 0.2319], ["Si", 0.5, 1.0, 0.2319], ["Si", 0.6667, 0.3333, 0.2319], ["Si", 0.8333, 0.6667, 0.2319], ["Si", 0.8333, 0.1667, 0.2319], ["C", 0.1667, 0.6667, 0.2464], ["C", 0.3333, 0.0, 0.2464], ["C", 0.1667, 0.1667, 0.2464], ["C", 0.3333, 0.5, 0.2464], ["C", 0.5, 0.8333, 0.2464], ["C", 0.5, 0.3333, 0.2464], ["C", 0.6667, 0.6667, 0.2464], ["C", 0.8333, 0.0, 0.2464], ["C", 0.6667, 0.1667, 0.2464], ["C", 0.8333, 0.5, 0.2464], ["C", 0.0, 0.8333, 0.2464], ["C", 0.0, 0.3333, 0.2464], ["H", 0.1667, 0.6667, 0.2711], ["H", 0.3333, 0.0, 0.2711], ["H", 0.1667, 0.1667, 0.2711], ["H", 0.3333, 0.5, 0.2711], ["H", 0.5, 0.8333, 0.2711], ["H", 0.5, 0.3333, 0.2711], ["H", 0.6667, 0.6667, 0.2711], ["H", 0.8333, 0.0, 0.2711], ["H", 0.6667, 0.1667, 0.2711], ["H", 0.8333, 0.5, 0.2711], ["H", 0.0, 0.8333, 0.2711], ["H", 0.0, 0.3333, 0.2711], ["O", 0.894, 0.7, 0.9007], ["Hf", 0.7793, 0.9534, 0.8691], ["Hf", 0.2257, 0.7535, 0.8796], ["O", 0.4771, 0.6097, 0.7276], ["Hf", 0.5006, 0.7993, 0.9325], ["O", 0.5314, 0.5493, 0.8583], ["O", 0.4821, 0.4913, 0.9618], ["Al", 0.4561, 0.8768, 0.822], ["O", 0.6678, 0.821, 0.6687], ["O", 0.0159, 0.0168, 0.6691], ["O", 0.6192, 0.9479, 0.8438], ["O", 0.1705, 0.6046, 0.7373], ["Al", 0.9478, 0.8179, 0.7489], ["N", 0.1602, 0.8553, 0.9604], ["Hf", 0.0278, 0.8949, 0.868], ["N", 0.7884, 0.3397, 0.7302], ["O", 0.2328, 0.3796, 0.846], ["Hf", 0.9455, 0.6363, 0.8133], ["O", 0.9816, 0.2885, 0.7807], ["N", 0.0133, 0.5254, 0.672], ["O", 0.3531, 0.3216, 0.8964], ["O", 0.9912, 0.0085, 0.9634], ["Hf", 0.7008, 0.9293, 0.7527], ["Hf", 0.5973, 0.1063, 0.8856], ["O", 0.5902, 0.7447, 0.7879], ["N", 0.35, 0.7039, 0.8446], ["Hf", 0.997, 0.1497, 0.7004], ["Al", 0.126, 0.4344, 0.7565], ["O", 0.661, 0.3229, 0.67], ["O", 0.4422, 0.2776, 0.8308], ["O", 0.5104, 0.432, 0.7718], ["Al", 0.8425, 0.3917, 0.8612], ["O", 0.6931, 0.2304, 0.8477], ["O", 0.3717, 0.8591, 0.7838], ["O", 0.7957, 0.3433, 0.8997], ["N", 0.8291, 0.1026, 0.7286], ["Hf", 0.8398, 0.4917, 0.6968], ["O", 0.8556, 0.972, 0.789], ["O", 0.4206, 0.0192, 0.8327], ["N", 0.9454, 0.9788, 0.902], ["O", 0.8086, 0.6496, 0.6694], ["Al", 0.4919, 0.3124, 0.6951], ["O", 0.3399, 0.6138, 0.9044], ["O", 0.5453, 0.9426, 0.7297], ["O", 0.7715, 0.8012, 0.7326], ["N", 0.8128, 0.7938, 0.8472], ["O", 0.1266, 0.3394, 0.7238], ["Al", 0.7238, 0.6146, 0.8734], ["Al", 0.4592, 0.6573, 0.8717], ["O", 0.6357, 0.104, 0.7782], ["Al", 0.8076, 0.2659, 0.7669], ["N", 0.0557, 0.3116, 0.9043], ["Al", 0.3857, 0.3611, 0.8573], ["Hf", 0.2062, 0.5269, 0.8196], ["O", 0.1579, 0.3147, 0.6678], ["O", 0.9943, 0.4927, 0.9611], ["O", 0.4973, 0.179, 0.9116], ["Hf", 0.9432, 0.1367, 0.9309], ["Hf", 0.1586, 0.4869, 0.9313], ["O", 0.6112, 0.7783, 0.8945], ["Al", 0.4505, 0.0134, 0.7521], ["Al", 0.1981, 0.7492, 0.7644], ["N", 0.3249, 0.6426, 0.6722], ["Hf", 0.237, 0.0183, 0.7025], ["N", 0.1169, 0.7893, 0.8423], ["Al", 0.3368, 0.2624, 0.764], ["Al", 0.4682, 0.5785, 0.7685], ["O", 0.8433, 0.1686, 0.6699], ["Hf", 0.7235, 0.4956, 0.7589], ["Hf", 0.1908, 0.694, 0.6939], ["O", 0.3523, 0.1712, 0.9615], ["O", 0.6591, 0.8355, 0.962], ["Hf", 0.6684, 0.1286, 0.7017], ["N", 0.183, 0.8581, 0.6714], ["O", 0.1734, 0.161, 0.7868], ["O", 0.3348, 0.2728, 0.7222], ["O", 0.1004, 0.8422, 0.779], ["N", 0.4207, 0.9022, 0.9022], ["N", 0.4836, 0.4768, 0.6716], ["Hf", 0.6554, 0.6697, 0.6962], ["O", 0.9457, 0.1383, 0.841], ["O", 0.6388, 0.4733, 0.7151], ["Hf", 0.3395, 0.9954, 0.9349], ["O", 0.4838, 0.9681, 0.962], ["O", 0.1496, 0.063, 0.8428], ["O", 0.6768, 0.3671, 0.9601], ["O", 0.53, 0.0115, 0.6679], ["O", 0.8491, 0.6723, 0.9616], ["O", 0.829, 0.1651, 0.9633], ["Hf", 0.8443, 0.5063, 0.9282], ["Hf", 0.9908, 0.8512, 0.936], ["N", 0.2837, 0.488, 0.7812], ["O", 0.1445, 0.3286, 0.9621], ["O", 0.3969, 0.1301, 0.7758], ["O", 0.8111, 0.5325, 0.8505], ["O", 0.0755, 0.5985, 0.9068], ["N", 0.8259, 0.6879, 0.784], ["O", 0.4814, 0.1432, 0.7171], ["O", 0.3314, 0.6615, 0.9619], ["O", 0.2679, 0.8812, 0.7316], ["O", 0.6578, 0.4946, 0.907], ["Al", 0.0592, 0.2936, 0.8637], ["O", 0.0123, 0.4259, 0.8471], ["Hf", 0.3143, 0.4702, 0.6965], ["Hf", 0.5781, 0.2287, 0.8111], ["Hf", 0.2363, 0.0039, 0.811], ["O", 0.1718, 0.9101, 0.9022], ["O", 0.7456, 0.0683, 0.9041], ["O", 0.061, 0.9877, 0.7273], ["Hf", 0.4828, 0.3532, 0.9302], ["Al", 0.0039, 0.1443, 0.8003], ["N", 0.7726, 0.3954, 0.7925], ["Al", 0.7606, 0.7907, 0.806], ["O", 0.0945, 0.5979, 0.7922], ["O", 0.922, 0.6529, 0.7298], ["O", 0.3509, 0.174, 0.6683]]}, "definitions": "The barrier for holes is the channel's valence edge less the insulator's, and that for electrons is the insulator's conduction edge less the channel's. By our own rule, the glass's valence edge passes over one filled level for every 20 anions, which in oxides usually puts it 0.2 to 0.7 eV under the highest, and with nitrogen can put it further. Its conduction edge passes over up to as many empty levels that are spread over fewer than ten atoms.", "run_times": ["r²SCAN and HSE06 on the channel's crystal (8 atoms): 8 s on 16 vCPUs (Intel Xeon).", "melt, quench and vibrations of the glass with PET-MAD, 6 runs (111 atoms): 2,793 to 2,860 s each on 4 vCPUs (AMD EPYC).", "r²SCAN relaxation of the glass in the DFT code, 6 runs (111 atoms): 184 to 657 s each on 16 vCPUs (Intel Xeon).", "levels of the glass in the DFT code, once with HSE06 and twice with dielectric-dependent PBE0, 6 runs (111 atoms): 548 to 743 s each on 16 vCPUs (Intel Xeon).", "melt and quench of the insulator on the channel with PET-MAD, 10 runs (284 atoms): 650 to 2,319 s each on 16 vCPUs (AMD EPYC, Intel Xeon).", "r²SCAN relaxation of the stack in the DFT code, 10 runs (380 atoms): 240 to 732 s each on 16 vCPUs (Intel Xeon)."]}